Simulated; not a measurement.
{"formula": "Zn3BeO4", "space_group": "I-42m", "property": "electronic permittivity and Born charges", "method": {"name": "HSE06 perturbation theory, with the ions held, on the structure from r²SCAN", "program": "dft", "known_error": "In our tests of HSE06 on 19 crystals without moments, the electronic permittivity was typically 2% from the measured one, and at worst 35% too low."}, "notes": ["The indices and the reflectance, at normal incidence, hold well below the gap and above the vibrations, and the polarisability is by Clausius and Mossotti's relation.", "Tensors have x along a and y in the plane of a and b, and a Born tensor is that of the atom at its site's listed position, with a row for each direction of the field. An element's sites are numbered in the structure's order.", "The structure's stability wasn't tested in HSE06.", "The remaining notes are on the crystal's structure and ground state.", "The gap of an oxide of Zn, Cd, In or tetravalent Sn in r²SCAN is often half the real one."], "caution": "The crystal's structure or ground state is in some doubt; see the notes after the results.", "structure": {"cell": {"a": 4.375, "c": 8.617}, "sites": [["Zn", "2a", 0, 0, 0], ["Zn", "4d", 0, 0.5, 0.25], ["Be", "2b", 0, 0, 0.5], ["O", "8i", 0.2196, 0.2196, 0.3884]], "relaxed_in": "r²SCAN", "starting_structure": "a calculated one from the Materials Project"}, "values": {"electronic_permittivity": 3.58, "refractive_index": 1.89, "principal_refractive_indices": [1.891, 1.891, 1.891], "birefringence": 0.0, "reflectance_below_the_gap": 0.095, "electronic_polarisability_Å3_per_formula_unit": 9.09, "electronic_permittivity_tensor": [[3.58, 0, 0], [0, 3.58, 0], [0, 0, 3.58]], "born_charges_e": [{"site": "Zn1", "mean": 2.09, "tensor": [[2.15, 0, 0], [0, 2.15, 0], [0, 0, 1.97]]}, {"site": "Zn2", "mean": 2.04, "tensor": [[2.02, -0.1, 0], [0.1, 2.02, 0], [0, 0, 2.09]]}, {"site": "Be", "mean": 1.91, "tensor": [[1.92, 0, 0], [0, 1.92, 0], [0, 0, 1.9]]}, {"site": "O", "mean": -2.02, "tensor": [[-2.03, -0.05, 0.09], [-0.05, -2.03, 0.09], [0.05, 0.05, -2.01]]}]}, "ground_state": {"method": "r²SCAN", "program": "dft", "energy_above_hull_meV_per_atom": 39, "magnetic_order": "none"}, "notes_on_the_results": {"notes": ["The remaining notes are on the crystal's structure and ground state.", "Another structure of this formula, one from Alexandria in space group Pmn2_1, lies 16 meV per atom below the crystal."]}, "run_times": {"this_property": ["HSE06 single point (8 atoms, 75 k-points): 8 s on 16 vCPUs (AMD EPYC).", "HSE06 DFPT permittivity and Born charges with their ground state (8 atoms, 75 k-points, further k-points of its own for the field's response): 28 s on 16 vCPUs (AMD EPYC).", "Together these used 9.6 vCPU-minutes."]}}